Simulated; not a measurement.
{"formula": "Nb5S8", "space_group": "C2/m", "property": "orbital make-up of the electronic states", "method": {"name": "r²SCAN+rVV10, with Löwdin's projections of the states", "program": "our DFT code", "known_error": "In our tests on 61 crystals, our DFT code and VASP agreed within 0.05 eV on a centre and 1 point on a share nine times in ten, but another choice of orbitals often changes a share by 10 to 60% of itself, and typically moves a centre by 0.1 eV, or by 0.3 for an early metal's d and 0.7 for a metal's p."}, "notes": ["Our DFT code projects the states on free atoms' orbitals, made orthogonal by Löwdin's method, and our own script averages over energy, so counts and shares are approximate.", "A shell's centre is the mean energy of the middle 80% of its filled states, over all its element's atoms, and its marks are the means around their 10% and 90% points. Its count includes its share of the bonds, so a formally empty shell has one too.", "Energies are from the Fermi level, and states are counted down to −17 eV. A shell may have gaps between its marks, so its centre is a mean and needn't be a level. Weight in a distant band can pull a mark far out, and the centre too.", "Densities of states are of both spins, and are converged to about 5%, except beside narrow peaks and in dips. Those at the Fermi level are averaged over about 0.1 eV, so beside a steep edge they take in its tail.", "The rest of the states lies in shells that aren't named, such as most elements' outer s, or in no orbital, as between the atoms. Most metals' empty p shells aren't projected on, so their neighbours' counts and shares take in part of that weight.", "The remaining notes are on the crystal's structure and ground state.", "r²SCAN+rVV10 can give a metal moments that are too large, or that the real one lacks, and can choose the wrong order."], "structure": {"cell": {"a": 25.383, "b": 3.305, "c": 5.791, "beta": 102.48}, "sites": [["Nb", "2a", 0, 0, 0], ["Nb", "4i", 0.13, 0, 0.1308], ["Nb", "4i", 0.3708, 0, 0.361], ["S", "4i", 0.0648, 0, 0.7383], ["S", "4i", 0.1924, 0, 0.8612], ["S", "4i", 0.3085, 0, 0.6391], ["S", "4i", 0.4358, 0, 0.7555]], "relaxed_in": "r²SCAN+rVV10", "starting_structure": "a guess, made by putting other elements into another crystal's structure, and relaxing or resizing it with learned potentials"}, "values": {"filled_shells": {"Nb 4d": {"electrons_per_atom": 4.2, "centre_eV": -3.08, "lower_mark_eV": null, "upper_mark_eV": -0.4}, "S 3p": {"electrons_per_atom": 4.4, "centre_eV": -3.86, "lower_mark_eV": -6.1, "upper_mark_eV": -1.8}}, "states_at_the_fermi_level_per_eV_per_atom": 0.26, "mean_states_per_eV_per_atom_in_ranges_from_the_fermi_level": {"−1.5 to 0 eV": 0.46, "−0.3 to 0 eV": 0.5, "0 to 0.3 eV": 0.2, "0 to 1.5 eV": 0.24}, "shares_at_the_fermi_level_percent": {"Nb 4d": 72, "S 3p": 24, "the rest": 4}, "states_at_the_fermi_level_per_eV_per_atom_of_its_element": {"Nb 4d": 0.49, "S 3p": 0.1}}, "ground_state": {"method": "r²SCAN+rVV10", "program": "our DFT code", "energy_above_hull_meV_per_atom": 40, "magnetic_order": "antiferromagnetic"}, "notes_on_the_results": {"notes": ["Part of Nb 4d lies far down, among the s bands, which pull its lower mark down to −9.0 eV, so that isn't given as a value.", "Within 1.5 eV of the Fermi level the density of states, per eV and atom and averaged over about 0.1 eV, is highest (0.89) at −0.40 eV. It stays above half of that from −0.88 to −0.12 eV. Within 1.5 eV of the Fermi level it is lowest (0.046) at the lower end of that range.", "The remaining notes are on the crystal's structure and ground state.", "Another structure of this formula, one from the Materials Project in space group P312, lies 29 meV per atom below the crystal."]}, "run_times": {"this_property": ["Our DFT code, r²SCAN+rVV10 single point with density of states (26 atoms, 126 k-points, 720-point k-mesh for the density of states, spin-polarised): 4.0 min on 16 vCPUs (AMD EPYC)."]}}